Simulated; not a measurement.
{"formula": "Rb3NaMn2Br8", "space_group": "P-3m1", "property": "Bader charges", "method": {"name": "r²SCAN+U+rVV10 (U = 1.7 eV on Mn), with Bader's analysis of the density", "program": "our DFT code", "known_error": "In our tests on over 100 crystals, our DFT code's and VASP's mean charges of an element differed by 0.01 e in the median, and by about 0.3 e at most, in perchlorates, where our DFT code's match a calculation with all the electrons."}, "notes": ["A Bader charge is not an oxidation state: in a salt it's usually smaller, and in an alloy it also counts how the atoms share the space.", "Our own script averages the atoms' charges, and gives any maximum of the density on a bond between two like atoms of a non-metal or metalloid to those atoms.", "The remaining notes are on the crystal's structure and ground state.", "In our tests on five chlorides and bromides, the gap in r²SCAN with a U was up to 1.5 eV too narrow.", "r²SCAN+U+rVV10 can choose the wrong magnetic order, or give one to a crystal that really has none."], "values": {"mean_charges_e": {"Rb": 0.88, "Na": 0.87, "Mn": 1.3, "Br": -0.76}, "mean_basin_volumes_Å3": {"Rb": 31.5, "Na": 8.9, "Mn": 14.8, "Br": 44.2}}, "structure": {"cell": {"a": 7.639, "c": 9.653}, "sites": [["Rb", "1a", 0, 0, 0], ["Rb", "2d", "1/3", "2/3", 0.3953], ["Na", "1b", 0, 0, 0.5], ["Mn", "2d", "1/3", "2/3", 0.8063], ["Br", "2d", "1/3", "2/3", 0.0587], ["Br", "6i", 0.1639, 0.8361, 0.6896]], "relaxed_in": "r²SCAN+U+rVV10 (U = 1.7 eV on Mn)", "starting_structure": "a calculated one from the Alexandria database"}, "ground_state": {"method": "r²SCAN+U+rVV10", "program": "our DFT code", "energy_above_hull_meV_per_atom": 60, "magnetic_order": "antiferromagnetic"}, "run_times": {"this_property": ["Our DFT code, r²SCAN+U+rVV10 single point with Bader charges (28 atoms, 72 k-points, spin-polarised): 2.6 min on 16 vCPUs (Intel Xeon)."]}}